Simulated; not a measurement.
{"formula": "Ba3MgNb2O9", "space_group": "P-3m1", "property": "relaxed structure and ground state", "method": {"name": "r²SCAN+rVV10", "program": "dft", "in_general": "The crystal is relaxed with density functional theory in a plane-wave PAW code, using r²SCAN+rVV10, with spin. That is r²SCAN, a meta-GGA functional, with the nonlocal rVV10 term for dispersion forces. DFT starts from a learned potential's guess (PET-MAD or PET-OMat) where that lies near the starting structure, and from the starting structure too where the guess goes far. A few collinear magnetic orders are tried wherever a moment survives, and the relaxation keeps the starting symmetry unless such an order lowers it. All this is at 0 K, for perfectly ordered crystals, without zero-point energy, spin–orbit coupling or a Hubbard U."}, "structure": {"cell": {"a": 5.765, "c": 7.076}, "sites": [["Ba", "1a", 0, 0, 0], ["Ba", "2d", "1/3", "2/3", 0.3335], ["Mg", "1b", 0, 0, 0.5], ["Nb", "2d", "1/3", "2/3", 0.8211], ["O", "3e", 0.5, 0, 0], ["O", "6i", 0.1714, 0.8286, 0.6741]], "relaxed_in": "r²SCAN+rVV10", "starting_structure": "a measured one from the Crystallography Open Database", "before_relaxation": {"space_group": "P-3m1", "cell": {"a": 5.775, "c": 7.088}, "sites": [["Ba", "1a", 0, 0, 0], ["Ba", "2d", "1/3", "2/3", 0.3319], ["Mg", "1b", 0, 0, 0.5], ["Nb", "2d", "1/3", "2/3", 0.8208], ["O", "3e", 0.5, 0, 0], ["O", "6i", 0.1706, 0.8294, 0.6743]]}}, "values": {"volume_Å3_per_atom": 13.58, "density_g_per_cm3": 6.25, "formation_energy_eV_per_atom": -3.287, "cohesive_energy_eV_per_atom": 6.47, "band_gap_eV": 3.3, "least_direct_gap_eV": 3.5, "magnetic_order": "none"}, "measured": ["Measured at an unlisted temperature: a = 5.775 Å and c = 7.088 Å (Lufaso, Chemistry of Materials, 2004; COD 4000398). The relaxed volume is 0.5% smaller. In the measured cell, the relaxed fractional coordinates put every atom within 0.02 Å of its measured place."], "notes_on_the_results": {"notes": ["Relaxed Ba₃MgNb₂O₉: space group P-3m1, 15 atoms in the primitive cell, 13.58 Å³ per atom, 6.25 g/cm³", "Neighbours: Ba1 has 12 O (6 at 2.87 and 6 at 2.88 Å) [BaO₁₂ cuboctahedron]. Ba2 has 12 O (6 at 2.88, 3 at 2.89 and 3 at 2.90 Å) [BaO₁₂ cuboctahedron]. Mg has 6 O at 2.11 Å [MgO₆ octahedron]. Nb has 6 O (3 at 1.92 and 3 at 2.09 Å) [NbO₆ octahedron, angles 87 to 93°]. O1 has 2 Nb at 2.09 Å (180° apart) and 4 Ba (2 at 2.88 and 2 at 2.89 Å). O2 has 1 Nb at 1.92 Å, 1 Mg at 2.11 Å and 4 Ba (1 at 2.87, 2 at 2.88 and 1 at 2.90 Å). The shortest Ba–Nb distance is 3.45 Å and Ba–Mg 3.53 Å.", "Formation energy: −3.287 eV per atom, from bcc Ba (space group Im-3m), hcp Mg (space group P6_3/mmc), bcc Nb (space group Im-3m) and O₂ molecules.", "Magnetism: no moments survive from a start with parallel spins.", "Band gap (r²SCAN+rVV10): 3.30 eV, indirect, from A to Γ. The least direct gap is 3.50 eV, at a point near k = (0, 0, 0.1). Here k is in the reciprocal axes of the conventional cell."]}, "run_times": {"this_calculation": ["r²SCAN+rVV10 single point, 2 runs (15 atoms): 12 s (4×4×4 k-mesh, spin-polarised) and 12 s (243 k-points) on 4 vCPUs (Intel Xeon).", "r²SCAN+rVV10 relaxation (15 atoms, 4×4×4 k-mesh, 7 steps): 8 s on 16 vCPUs (Intel Xeon).", "r²SCAN+rVV10 single point with band energies, 3 runs (15 atoms, 4×4×4 k-mesh): from 8 s (bands at 7 k-points) to 13 s (bands at 39 k-points) on 4 vCPUs (Intel Xeon), summing to 30 s.", "Together these used 5.7 vCPU-minutes."]}}